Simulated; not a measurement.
{"formula": "Cs6AuBr3F2", "space_group": "C2/m", "property": "electric field gradients and quadrupole couplings", "method": {"name": "r²SCAN+rVV10", "program": "dft", "known_error": "These runs use's own PAW data, which differ from the ground state's."}, "notes": ["The gradients are for atoms at rest. Vzz is the tensor's principal value of largest size. A coupling is the size of eQVzz/h, for the isotope's tabulated quadrupole moment Q (Stone, IAEA, INDC(NDS)-0833, 2021). A site's number counts its element's sites in the structure's order.", "Spin–orbit coupling is left out, which can move the gradients at and beside Au. In our tests it moved some heavy elements' by next to nothing, and Bi's in Bi₂Se₃ by over half.", "The remaining notes are on the crystal's structure and ground state.", "In our tests on compounds of Rh, Ir, Pd, Pt or Au with oxygen or a halogen, the gap in r²SCAN+rVV10 was typically 30 to 50% narrower than HSE06's, which may itself be too wide."], "caution": "Some of these results are doubtful; see the notes after them.", "structure": {"cell": {"a": 20.77, "b": 4.768, "c": 9.607, "beta": 103.98}, "sites": [["Cs", "4i", 0.1712, 0, 0.1246], ["Cs", "4i", 0.1777, 0, 0.5627], ["Cs", "4i", 0.4751, 0, 0.7383], ["Au", "2a", 0, 0, 0], ["Br", "2c", 0, 0, 0.5], ["Br", "4i", 0.3432, 0, 0.1654], ["F", "4i", 0.3242, 0, 0.652]], "relaxed_in": "r²SCAN+rVV10", "starting_structure": "a calculated one from the Alexandria database"}, "values": {"sites": {"Cs1": {"Vzz_1e21_V_per_m2": 1.49, "asymmetry": 0.21, "isotope": "133Cs", "quadrupole_coupling_size_MHz": 0.123, "highest_NQR_line_MHz": 0.026}, "Cs2": {"Vzz_1e21_V_per_m2": -3.88, "asymmetry": 0.54, "isotope": "133Cs", "quadrupole_coupling_size_MHz": 0.322, "highest_NQR_line_MHz": 0.067}, "Cs3": {"Vzz_1e21_V_per_m2": 1.75, "asymmetry": 0.59, "isotope": "133Cs", "quadrupole_coupling_size_MHz": 0.145, "highest_NQR_line_MHz": 0.03}, "Au": {"Vzz_1e21_V_per_m2": 3.78, "asymmetry": 0.81, "Vzz_axis": "at 55° to its shortest bond (to Cs)", "isotope": "197Au", "quadrupole_coupling_size_MHz": 50.0, "highest_NQR_line_MHz": 27.6}, "Br1": {"Vzz_1e21_V_per_m2": 2.73, "asymmetry": 0.31, "isotope": "79Br", "quadrupole_coupling_size_MHz": 20.4, "highest_NQR_line_MHz": 10.4}, "Br2": {"Vzz_1e21_V_per_m2": 2.02, "asymmetry": 0.17, "isotope": "79Br", "quadrupole_coupling_size_MHz": 15.1, "highest_NQR_line_MHz": 7.57}, "F": {"Vzz_1e21_V_per_m2": -0.71, "asymmetry": 0.48}}}, "ground_state": {"method": "r²SCAN+rVV10", "program": "dft", "energy_above_hull_meV_per_atom": 89, "magnetic_order": "none"}, "notes_on_the_results": {"notes": ["By Löwdin's projections in the DFT code, Au's d orbitals hold 9.80 electrons, and dxy + dx²−y² − (dxz + dyz)/2 − dz² is +0.02, with z along the axis of Vzz. These counts move charge from anions to cations, so they compare only between sites with like neighbours, and to about 0.03 electron. A positive imbalance makes Vzz more positive, but uneven p orbitals, which aren't counted, often outweigh it.", "The gradient at Au is less sure than the known error says. Those of linear gold(I) were 11 to 38% too small, and those of square-planar gold(III) up to 1.9 mm/s off, most of all where the measured one is near zero.", "Where the asymmetry is near 1, Vzz's sign and axis say little."]}, "run_times": {"this_property": ["r²SCAN+rVV10 single point with electric field gradients (12 atoms, 96 k-points): 27 s on 4 vCPUs (Intel Xeon).", "r²SCAN+rVV10 single point (12 atoms, 96 k-points): 18 s on 16 vCPUs (Intel Xeon).", "Together these used 6.6 vCPU-minutes."]}}